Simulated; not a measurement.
{"formula": "C4H3AgN2O", "space_group": "P2_1/c", "property": "lattice thermal conductivity", "of": {"temperature_K": 300}, "method": {"name": "the phonons' Boltzmann equation with three-phonon, four-phonon and isotope scattering, and wave-like tunnelling between branches, on forces from r²SCAN+rVV10", "program": "The DFT code, phono3py 4.13 and FourPhonon 1.3, with our own scripts for the force constants", "known_error": "In our tests near 300 K, some in PBEsol, crystals that were too anharmonic for this method or had imaginary modes came out at 0.3 to 4 times the measured value."}, "notes": ["Wavevectors q are in the reciprocal axes of the conventional cell.", "The remaining notes are on the crystal's structure and ground state.", "r²SCAN+rVV10 puts Cu's and Ag's filled d levels too high, so such a compound's gap is typically 0.6 to 1.1 eV too narrow, and can close."], "caution": "Some of these results are doubtful; see the notes after them.", "structure": {"cell": {"a": 7.391, "b": 5.295, "c": 12.61, "beta": 119.17}, "sites": [["Ag", "4e", 0.1308, 0.238, 0.0452], ["C", "4e", 0.1667, 0.1968, 0.8058], ["C", "4e", 0.2745, 0.6591, 0.4314], ["C", "4e", 0.3331, 0.6129, 0.2609], ["C", "4e", 0.3652, 0.7463, 0.361], ["O", "4e", 0.2679, 0.7156, 0.0138], ["N", "4e", 0.1869, 0.0796, 0.9039], ["N", "4e", 0.2254, 0.1085, 0.7282], ["H", "4e", 0.0955, 0.1185, 0.2873], ["H", "4e", 0.3883, 0.6806, 0.2008], ["H", "4e", 0.4536, 0.5795, 0.8866]], "relaxed_in": "r²SCAN+rVV10", "starting_structure": "a measured one from the Crystallography Open Database"}, "values": {"conductivity_W_per_m_K": null}, "ground_state": {"method": "r²SCAN+rVV10", "program": "dft", "energy_above_hull_meV_per_atom": 249, "magnetic_order": "none"}, "notes_on_the_results": {"notes": ["The conductivity isn't settled, since the calculation gives its phonons a mean width of 8.6% of their frequencies, which is too wide for the method, whose limit is 8%. That width may be the method's error, since the crystal has stiff bonds, with phonons up to 3217 cm⁻¹, and where such bonds swing, as in a molecular ion, this method can overstate four-phonon scattering. Without four-phonon scattering, whose calculated rates are unsure once they are so high, the mean width would be 4.6%. The fitted force constants give no imaginary phonon.", "Much of the heat would pass by tunnelling between modes, which this method overestimates in a crystal of weakly bound layers, chains or molecules. The solution itself came to 0.94 W/(m K), as a mean over directions. That and the figures below may be far off, and count as no values. In our tests, crystals that were too anharmonic mostly came out at 0.4 to 0.9 times their measured conductivities, but CuI at 4 times. The force constants were fitted to the forces in 70 randomly displaced supercells, with Born charges found by perturbation theory with r²SCAN.", "By direction, the solution came to 0.77 W/(m K) along a, 1.04 along b and 1.30 along c, and its principal values are 0.47, 1.04 and 1.32. The lowest lies 8° from the normal to b and c. The lowest isn't settled, since much of it is tunnelling between modes, which this method overestimates across weakly bound layers or chains.", "The heat capacity is 1.86 MJ/(m³ K). In displacements as large as classical thermal motion's, the cubic forces are 13% of the harmonic ones. The strongest bonds set that figure, which says little of a loosely held atom. Over all the modes, most of which carry little heat, the phonons' widths are on average 8.6% of their frequencies, and would be 4.6% without four-phonon scattering. Four-phonon collisions make 26% of the scattering of those that carry the heat.", "Half of the heat is carried by phonons below 39 cm⁻¹, and nine tenths below 212, in a spectrum that reaches 3217 and whose widest gap runs from 1652 to 3159. Half is carried by free paths of over 3.9 nm, in modes that hold 1.1% of the heat capacity. Half is carried by phonons that are faster than 1.7 km/s, and half by those that live longer than 2.3 ps. These medians follow whichever modes still carry the heat, so more scattering can raise them.", "By frequency, in steps of 25 cm⁻¹ from zero, the shares of the heat are 34, 21, 11, 5, 3, 2, 5, 4, 6 and 4%, with 3% above 250. By branch, counted from the lowest at each wavevector, the first 6 carry 28, 13, 9, 3, 1 and 1%, and the other 126 together 45%.", "These are the 8 modes with the largest shares of the heat on this mesh of 105 wavevectors, each with its number of equivalent wavevectors, its frequency, speed and lifetime, and their joint share: branch 1 at q = (1/5, 0, 0), ×2, 13 cm⁻¹, 2.4 km/s, 22 ps, 10.9%; branch 3 at q = (0, 1/7, 0), ×2, 30 cm⁻¹, 2.7 km/s, 6.9 ps, 4.1%; branch 1 at q = (1/5, 0, −1/3), ×2, 19 cm⁻¹, 2.0 km/s, 10 ps, 3.4%; branch 1 at q = (0, 0, 1/3), ×2, 20 cm⁻¹, 2.0 km/s, 8.2 ps, 3.1%; branch 2 at q = (1/5, 0, 0), ×2, 20 cm⁻¹, 1.9 km/s, 9.1 ps, 3.0%; branch 3 at q = (1/5, 0, 0), ×2, 29 cm⁻¹, 2.1 km/s, 6.3 ps, 2.5%; branch 2 at q = (0, 0, 1/3), ×2, 24 cm⁻¹, 1.7 km/s, 8.8 ps, 2.4%; branch 1 at q = (1/5, 1/7, −1/3), ×4, 25 cm⁻¹, 1.6 km/s, 6.3 ps, 2.4%. The modes nearest Γ also stand for the longer waves that the mesh misses, so their shares, and those of the lowest frequencies, depend on the mesh. The four-phonon rates are sampled at random, so the lifetime and share of a mode that is scattered mostly that way can be far off.", "It would be 21% higher without four-phonon scattering, the same with one isotope of each element, and the same by relaxation times, which treat every collision as resisting the flow. Tunnelling between modes gives 58% of it, or 0.54 W/(m K), which is left out of the shares of the heat above. Our own correction for the longest sound waves, which phono3py's mesh samples poorly, gives 8% of the conductivity. In grains of 100 nm, whose walls scatter every phonon, it is 0.90 W/(m K), or 96% as much. That includes 0.54 W/(m K) of tunnelling, which was calculated again with the walls' scattering added to the modes' widths. Of the heat in those grains, tunnelling aside, half is carried below 50 cm⁻¹ and nine tenths below 216, and the lowest three branches carry 44%. Tunnelling isn't calculated again for the mean values without four-phonon scattering and with one isotope of each element, but is held at 0.54 W/(m K).", "By the fitted force constants, the lowest optical mode at Γ is 33 cm⁻¹, moving the atoms mostly along b, with 79% of its kinetic energy on Ag; and the lowest mode of the waves that double the cell, at q = (1/2, 0, 0), is 22 cm⁻¹, moving the atoms mostly along c, with 72% of its kinetic energy on Ag, 13% on C and 11% on N. Under 40 cm⁻¹ the fit can be off by tens of cm⁻¹, and can hide a weak instability. A mode can be low because its atoms are heavy, so these shares needn't show which atom is held most loosely.", "At 300 K its phonons are strongly damped. Heat then also shifts their frequencies, which is left out, and can change the value by a third or more. The widths and the four-phonon share may be too high, and the conductivity too low, since the crystal has stiff bonds, with phonons up to 3217 cm⁻¹, and where such bonds swing, as in a molecular ion, this method can overstate four-phonon scattering. Hydrogen's zero-point motion is large, and its effect on the force constants is left out. In our test, r²SCAN gave LiH 1.5 times its measured conductivity, and NaH 3 times a pressed pellet's.", "A separate calculation of its harmonic spectrum, by frozen waves, found no imaginary mode at its own wavevectors.", "The remaining notes are on the crystal's structure and ground state.", "Its volume ends 6% smaller than in the measured structure from which it began. The calculation leaves out thermal and zero-point expansion."]}, "run_times": {"this_property": ["Drawing of randomly displaced supercells: 6 s on 4 vCPUs (Intel Xeon).", "r²SCAN+rVV10 single point, 74 runs: from 5 s (132 atoms, 2 k-points) to 31 s (220 atoms, 2 k-points) on 16 vCPUs, summing to 19 min.", "r²SCAN DFPT permittivity and Born charges with their ground state (44 atoms, 36 k-points, further k-points of its own for the field's response): 32 s on 16 vCPUs (AMD EPYC).", "phono3py and FourPhonon, phonon Boltzmann transport with three-phonon scattering and randomly sampled four-phonon processes, after a fit of force constants to given forces (44 atoms, 105 three-phonon q-points): 15 min on 16 vCPUs (Intel Xeon).", "Together these used 9.3 vCPU-hours."]}}